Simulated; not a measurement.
{"formula": "Y3Co2In3", "space_group": "Amm2", "property": "altermagnetism and spin splitting", "method": {"name": "r²SCAN", "program": "dft", "known_error": "Its classing of a given order agreed with a second analysis for all 137 antiferromagnets in our tests, so it is as sure as the calculated order and structure."}, "notes": ["The remaining notes are on the crystal's structure and ground state.", "r²SCAN puts the magnetic metals Cr, Fe and Co too low in energy beside many of their compounds, so one that has been made can seem unstable, most of all where that element is among its competing phases.", "r²SCAN can give a metal moments that are too large, or that the real one lacks, and can choose the wrong order."], "values": {"is_altermagnet": false, "largest_spin_moment_within_a_sphere_μB": 1.55, "best_other_order_less_best_altermagnet_meV_per_magnetic_atom": -33}, "structure": {"cell": {"a": 3.708, "b": 12.938, "c": 7.515}, "sites": [["Y", "2a", 0, 0, 0], ["Y", "4d", 0, 0.213, 0.3939], ["Co", "4e", 0.5, 0.1594, 0.1067], ["In", "2b", 0.5, 0, 0.3534], ["In", "4e", 0.5, 0.1218, 0.7133]], "relaxed_in": "r²SCAN", "starting_structure": "a calculated one from the Alexandria database"}, "ground_state": {"method": "r²SCAN", "program": "dft", "energy_above_hull_meV_per_atom": 110, "magnetic_order": "antiferromagnetic"}, "notes_on_the_results": {"notes": ["In the calculated order, spins are parallel out to 4.12 Å, and opposed in all of the Co–Co pairs at 4.43 Å and in none at 5.55 Å. The real crystal's pattern can be another.", "It isn't an altermagnet, since a translation takes one spin's atoms to the other's, which makes the two spins' bands the same at every k-point. Of the orders that were searched, the best altermagnet lies 33 meV per Co higher. That compares the best order of each sort on the structure and k-points of the search's rougher runs, and so leaves out what each gains by relaxing.", "The remaining notes are on the crystal's structure and ground state.", "The crystal's relaxation began in space group P-62m with 8 atoms in the primitive cell, and didn't keep that symmetry."]}}